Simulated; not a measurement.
{"formula": "LaY7O12", "space_group": "C2/c", "property": "point defect", "of": {"defect": "interstitial H"}, "method": {"name": "r²SCAN supercell at one k-point, searched from several starting structures in PBEsol, corrected for its size, and set against HSE06's band edges", "program": "VASP 6.6.1, with our DFT code for the band edges and the permittivity, and pydefect 0.10.1 for the correction", "known_error": "Hydrogen's levels were 0.07 eV from measured ones on average in eight semiconductors, though in wide gaps it came out deep where a shallow state is also seen; formation energies were 0.5 eV off for Schottky and Frenkel pairs, nearly all in halides, and a like calculation of neutral oxygen vacancies was 0.8 eV off."}, "notes": ["Charges from +1 to −1 were calculated, in a supercell of 80 atoms whose images lie 10.7 Å apart. There, at one mean-value k-point, away from Γ, VASP relaxed eleven defect structures with PBEsol, and then, with r²SCAN, the best at each charge that the defect held. A relaxation stops, often at its first step in the second functional, once it is predicted to gain under 4 meV more in the first or 8 meV in the second, and that gain is counted. One that runs out of steps may have up to 50 meV left. The size correction (after Kumagai and Oba) uses a static permittivity of 13.7 to 13.8 by axis.", "Only its likeliest places were calculated, so a lower one may have been missed. Only the nearest neighbours are listed, so longer bonds may be left out. HSE06 often makes so wide a gap too narrow, by a few tenths of an eV or, in the widest, by over 2 eV, so levels may lie further from one edge or both than is given, and one just inside the true gap may be missed. The edges' error also passes into the formation energies of charged states, and of those with a shallow or localised carrier.", "The remaining notes are on the crystal's structure and ground state.", "The gap in r²SCAN is typically 20 to 30% too narrow, by our tests."], "caution": "Some of these results are doubtful; see the notes after them.", "values": {"host_band_gap_eV": 5.57, "stable_charges": [1, -1], "further_charges_may_be_stable": true, "transition_levels": [{"charges": "+1/-1", "above_valence_band_eV": 3.27, "below_conduction_band_eV": 2.3}], "formation_energy_with_fermi_level_at_valence_band_top_eV": {"+1": -1.96, "-1": 4.58}, "formation_energy_with_fermi_level_in_mid_gap_eV": 0.83, "growth_for_these_energies": {"favours_the_defect": "most", "chemical_potentials_from_elements_at_0_K_eV": {"H": -0.71}, "in_equilibrium_with": ["H₂ gas at 1000 K and 1 bar"]}}, "structure": {"cell": {"a": 15.083, "b": 10.706, "c": 10.697, "beta": 134.75}, "sites": [["La", "4a", 0, 0, 0], ["Y", "4b", 0, 0.5, 0], ["Y", "4e", 0, 0.2235, 0.25], ["Y", "4e", 0, 0.7151, 0.25], ["Y", "8f", 0.2194, 0.2513, 0.721], ["Y", "8f", 0.2463, 0.4982, 0.5269], ["O", "8f", 0.0967, 0.3718, 0.4577], ["O", "8f", 0.1067, 0.1333, 0.7555], ["O", "8f", 0.1278, 0.3584, 0.0296], ["O", "8f", 0.1333, 0.1453, 0.2381], ["O", "8f", 0.1407, 0.404, 0.7699], ["O", "8f", 0.1463, 0.107, 0.5146]], "relaxed_in": "r²SCAN", "starting_structure": "an ordered model of a disordered alloy, made by putting other elements into a structure from the Materials Project or the Crystallography Open Database and relaxing it with the learned potential PET-OMat"}, "ground_state": {"method": "r²SCAN", "program": "our DFT code", "energy_above_hull_meV_per_atom": 13, "magnetic_order": "none"}, "notes_on_the_results": {"notes": ["Aligned by the mean electrostatic potential, HSE06's valence-band top lies 0.72 eV below r²SCAN's, and its conduction-band bottom 0.23 eV above r²SCAN's, whose gap is 4.61 eV with the supercell's settings. Unless it is said below, a deep level stays put while those edges move, so its depth changes by that edge's shift.", "The level (+1/−1) is where those two charges cross, but the charge 0 may be stable between them, since the search for a trapped electron found only one that has at most a quarter of its orbital on any one atom, and whose depth this method can't give. Such a carrier can still be a small polaron that one atom shares with its neighbours. By r²SCAN or r²SCAN+rVV10, with the self-interaction taken out, most that we examined had over two thirds of their orbital on seven atoms. The charge of −1 may not be stable at all, since the state at a charge of 0 may lie lower.", "At a charge of +1, it has 1 O at 1.00 Å. At a charge of −1, it has 3 Y at 2.29 to 2.34 Å, 1 La at 2.39 Å and 6 O at 2.50 to 2.68 Å.", "Much of the conduction-band bottom lies on La, whose 4f levels r²SCAN misplaces, so the defect's levels are less sure than usual.", "These further numbers aren't settled. A state at a charge of 0 isn't counted, since a carrier might trap itself more deeply. If it is counted, then by r²SCAN's own states, at +1, 0 and −1, the metastable (+1/0) lies 0.73 eV below the conduction-band bottom. At a charge of 0 the search for a trapped electron found one that is bound by 0.99 eV, but only 24% of it lies on its leading atom. The distortion that traps the electron costs 1.16 eV, so that its light would peak at 3.42 eV.", "H₂ is taken as no richer than at 1000 K and 1 bar, and all else is at 0 K. Steam and hydrogen's other gaseous compounds are counted only as solids at 0 K, so in a crystal that hydrogen reduces easily the true formation energy is higher. With the Fermi level less than 1.96 eV above the valence-band top, or less than 0.99 eV below the conduction-band bottom, its energy is below zero, so it would form until it had pushed the Fermi level back."]}, "run_times": {"this_property": ["Our DFT code, r²SCAN single point (40 atoms, 24 k-points): 9 s on 16 vCPUs (AMD EPYC).", "Our DFT code, HSE06 single point with band energies (40 atoms, 2×2×2 k-mesh, bands at 3 k-points): 4.6 min on 16 vCPUs (AMD EPYC).", "Our DFT code, r²SCAN single point with band energies (40 atoms, 32 k-points, bands at 4 k-points): 17 s on 16 vCPUs (AMD EPYC).", "Our DFT code, r²SCAN DFPT Γ-point phonons, permittivity and Born charges with their ground state (40 atoms, 24 k-points, further k-points of its own for the field's response): 3.0 min on 16 vCPUs (AMD EPYC).", "pydefect, finite-size charge corrections, 19 runs: 2 to 4 s each on 4 vCPUs, summing to 49 s.", "Its runs, timed or not, include those on the perfect crystal, and any on an element, but not those behind its hull of competing phases."]}}